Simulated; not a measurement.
{"subject": "A step of wet etching: the Si–O bond of SiF₃–OSi(OH)₃, attacked in water by water, with 6 further water molecules", "context": "The cluster is a free molecule that stands for one site of SiO₂, with no lattice to hold it. The etchant is met in rinses and every aqueous bath. Clusters and etchants are crossed systematically, so this needn't be a workable etch, and one step's rate isn't a film's etch rate.", "cluster_smiles": "O[Si](O)(O)[O:2][Si:1](F)(F)F", "etchant_smiles": "[OH2:3]", "numbered_atoms": "1 is the centre, 2 leaves it, and 3 or an atom like it attacks. Protons on N, O, S and halogens are free to move, so the names are of the starting forms.", "total_charge": 0, "method": {"search": "A learned potential (OrbMol-v2), with a correction for the solvent that we fitted to DFT, searched at random for the complexes, intermediates and saddles, with protons passing directly or by way of the other molecules. It kept only paths on which the named etchant breaks the named bond, though a water may bind the centre too, and which leave the cluster's other bonds whole. So an attack by another of the molecules, on another bond or on a capping group may be faster. Most of that search ran on a quicker network that we taught to copy the potential, which then refined the lowest. All structures are closed shells, so no path by way of radicals, or of the solid's own electrons and holes, was searched.", "structures_and_vibrations": "B3LYP-D4 in PySCF, in a C-PCM continuum of water with SMD's radii (but at least 2 Å for metals), then converged the lowest candidates, followed each saddle downhill to both its ends by relaxations in short steps, and gave the vibrations, by differences of its forces. Its basis is def2-SVP on H to F, and def2-TZVP on heavier atoms without the main groups' f functions, with diffuse functions on N, chalcogens and halogens. Every structure, vibration and energy here is from DFT or beyond. ", "energies": "Final energies are single points by PySCF, in the def2-TZVPD basis with density fitting, in SMD's continuum of water at 25 °C, with SMD18's radii for Br and I and at least 2 Å for each metal. Elements past Kr have def2's scalar-relativistic core potentials, and there is no other relativity, no spin–orbit coupling and no counterpoise correction. The second continuum is C-PCM, with 1.2 times the van der Waals radii (1.32 Å for H, and at least 2.4 Å for metals) and no surface tensions. The values in a vacuum are on the same structures. There most ions with two or more negative charges don't bind their last electrons, which only the basis holds in. CCSD(T) is a composite estimate of its basis limit in a vacuum, with ωB97M-V's solvation energy added: Hartree–Fock in quadruple zeta, MP2's correlation extrapolated from triple and quadruple zeta (both by PySCF), and Psi4's DLPNO-CCSD(T) less its local MP2 in triple zeta, with its normal cut-offs, but for a tight one on pairs and looser ones on triples. The bases are jun-cc-pV(n+d)Z for H, B to F and Al to Cl, cc-pwCVnZ for the d block, and aug-cc-pwCVnZ less its highest diffuse shell for the heavier p block, with core potentials from Cu on. The d block's outer cores and the heavier p block's d shells are correlated, and other cores are frozen. On 14 small reactions of ours, the local approximation was 0.014 eV (0.6% of their mean size) from canonical CCSD(T) on average, and at most 0.04 eV (3%), and bound every complex a little too weakly.", "charges_and_bond_orders": "Charges, Wiberg's bond orders (both in intrinsic atomic orbitals) and frontier levels are ωB97M-V's in SMD. Atoms are numbered by their lines in that point's own structure, and angles are in degrees.", "free_energies": "A free energy adds to each method's energy the zero-point and thermal terms of a rigid rotor and harmonic oscillator, with Grimme's free-rotor entropy for soft modes, at 1 mol/L. Each state is the lowest arrangement that was found for it, with no symmetry number or entropy of conformers, so values are for one bond. Changes of conformer and of hydrogen bonds, the moves of protons away from an intermediate's centre or within the reactants' and products' complexes, and a metal's uptake of water are all taken to be fast.", "barriers_and_rates": "The barrier is the largest rise in free energy along the path, from the separate reactants, their complex, or any intermediate that is reached before that rise's top. B3LYP-D4, with estimated thermal terms, judges which minima off the path are so reached. But where such a minimum seemed deep enough to raise the barrier, and its way in lay within about 30 kJ/mol of that top, ωB97M-V at 25 °C settles it for all methods. Every method's barrier is along the path that is lowest by ωB97M-V, which needn't be its own lowest. Rates are Eyring's, with no tunnelling or recrossing. The continuum is that of pure water at 25 °C at every temperature, which is a rough stand-in for a hot or concentrated bath, and its own entropy is counted in the energy. Bringing molecules together costs a gas's entropy here, so a barrier from the separate reactants probably grows too fast with temperature, by roughly 15 kJ/mol in 100 K, and these rates give no reliable activation energy."}, "known_errors": "These calculations missed their check against measurements, in every method. On 31 measured rates of molecules in water, ωB97M-V's barriers are 13 kJ/mol (17%) off on average, which is over a hundredfold in rate. It orders 49 of 53 clearly different pairs of molecules' rates rightly, but its differences are about as far off as the measured ones are large. Against 19 etch rates of Si, Ge and their compounds, each taken as one site's barrier, it's 27 kJ/mol (30%) off, and orders only 16 of 21 clear pairs rightly, so it doesn't predict selectivities. Its 22 activation energies are 30 kJ/mol (51%) too low on average. No molecule tested an oxidation, fluoride's attack on Si, or any bond of Si or Ge but Si–O, and nothing tested HfO₂, ZrO₂, a low-k film or any III–V compound but AlN. For Si–O bonds, ωB97M-V's barriers are 13 kJ/mol (19%) too high on average for four methylsiloxanes with H₃O⁺ and OH⁻, but 30 (30%) too low against six etch rates of silica. In our own tests, three new searches in place of the one, with an earlier and less thorough way of following them up, moved 102 barriers by 4 kJ/mol (6%) on average, 13 of them by over 10, and by at most 26. Converging and vibrating the structures again in a triple-zeta basis on every atom moved 21 smaller cases' barriers by 1.2 kJ/mol (1.4%) on average, and by at most 4. The forces leave out the grid's response. Adding it, on a finer grid, moved 34 structures' free energies by 0.3 kJ/mol on average (0.4% of a typical barrier), and by at most 3.", "separate_reactants": {"about": "The zero of every level is the cluster alone at 1 mol/L, and the etchant together with its waters at 7.9 mol/L, which is pure water's 55.3 shared among such clusters, each in the continuum.", "cluster": {"centre": "Si6", "centre's_charge": 2.16, "centre's_neighbours": [{"atoms": "Si6–O5", "group": "O(Si), which leaves", "length_ang": 1.58, "bond_order": 0.79, "charge": -1.03, "hydrogen_bonds_accepted": 0}, {"atoms": "Si6–F7", "group": "F", "length_ang": 1.584, "bond_order": 0.66, "charge": -0.57, "hydrogen_bonds_accepted": 0, "angle_from_the_leaving_atom": 112}, {"atoms": "Si6–F8", "group": "F", "length_ang": 1.582, "bond_order": 0.67, "charge": -0.57, "hydrogen_bonds_accepted": 0, "angle_from_the_leaving_atom": 111}, {"atoms": "Si6–F9", "group": "F", "length_ang": 1.584, "bond_order": 0.66, "charge": -0.57, "hydrogen_bonds_accepted": 0, "angle_from_the_leaving_atom": 112}], "highest_filled_eV": -11.769, "lowest_empty_eV": 0.443, "imaginary_modes_counted_as_real_per_cm": ["36i"]}, "etchant_with_its_waters": {"molecules": "7 H₂O", "highest_filled_eV": -11.264}}, "mechanism": "associative: the centre takes a new group, and the bond breaks afterwards", "lowest_path_found": [{"point": "the reactants' complex", "molecules": "Si₂H₃O₄F₃ + 7 H₂O", "free_energy_at_25_C_kJ_per_mol": {"ωB97M-V": 6.1, "PBE0-D3(BJ)": 4.6, "r²SCAN-D4": -0.6, "LC-ωPBE-D3(BJ)": 8.1, "ωB97M-V in C-PCM": 10.2}, "energy_without_thermal_terms_by_ωB97M-V_kJ_per_mol": -58.9, "centre": "Si6", "centre's_charge": 2.12, "centre's_neighbours": [{"atoms": "Si6–O5", "group": "O(Si), which leaves", "length_ang": 1.571, "bond_order": 0.8, "charge": -1.02, "hydrogen_bonds_accepted": 0}, {"atoms": "Si6–F7", "group": "F", "length_ang": 1.584, "bond_order": 0.66, "charge": -0.56, "hydrogen_bonds_accepted": 0, "angle_from_the_leaving_atom": 114}, {"atoms": "Si6–F8", "group": "F", "length_ang": 1.585, "bond_order": 0.66, "charge": -0.57, "hydrogen_bonds_accepted": 0, "angle_from_the_leaving_atom": 114}, {"atoms": "Si6–F9", "group": "F", "length_ang": 1.594, "bond_order": 0.65, "charge": -0.57, "hydrogen_bonds_accepted": 0, "angle_from_the_leaving_atom": 110}]}, {"point": "saddle 1", "what": "Between the two ends of its descents, Si6–O10 forms.", "unstable_mode_per_cm": "130i", "that_mode_mostly_changes": ["Si6–O10"], "free_energy_at_25_C_kJ_per_mol": {"ωB97M-V": 12.6, "PBE0-D3(BJ)": 12.8, "r²SCAN-D4": 7.2, "LC-ωPBE-D3(BJ)": 14.8, "ωB97M-V in C-PCM": 18.6}, "energy_without_thermal_terms_by_ωB97M-V_kJ_per_mol": -59.8, "centre": "Si6", "centre's_charge": 2.08, "centre's_neighbours": [{"atoms": "Si6–O5", "group": "O(Si), which leaves", "length_ang": 1.589, "bond_order": 0.76, "charge": -1.02, "hydrogen_bonds_accepted": 0}, {"atoms": "Si6–F7", "group": "F", "length_ang": 1.599, "bond_order": 0.64, "charge": -0.57, "hydrogen_bonds_accepted": 0, "angle_from_the_leaving_atom": 118}, {"atoms": "Si6–F8", "group": "F", "length_ang": 1.6, "bond_order": 0.64, "charge": -0.57, "hydrogen_bonds_accepted": 0, "angle_from_the_leaving_atom": 120}, {"atoms": "Si6–F9", "group": "F", "length_ang": 1.626, "bond_order": 0.6, "charge": -0.6, "hydrogen_bonds_accepted": 0, "angle_from_the_leaving_atom": 102}, {"atoms": "Si6–O10", "group": "OH₂", "length_ang": 2.274, "bond_order": 0.22, "charge": -0.71, "hydrogen_bonds_accepted": 1, "angle_from_the_leaving_atom": 83}]}, {"point": "intermediate 1", "what": "an adduct", "molecules": "Si₂H₅O₅F₃ + 6 H₂O", "free_energy_at_25_C_kJ_per_mol": {"ωB97M-V": -7.4, "PBE0-D3(BJ)": -11.7, "r²SCAN-D4": -19.2, "LC-ωPBE-D3(BJ)": -10.2, "ωB97M-V in C-PCM": -0.1}, "energy_without_thermal_terms_by_ωB97M-V_kJ_per_mol": -81.7, "centre": "Si6", "centre's_charge": 2.03, "centre's_neighbours": [{"atoms": "Si6–O5", "group": "O(Si), which leaves", "length_ang": 1.633, "bond_order": 0.7, "charge": -1.03, "hydrogen_bonds_accepted": 0}, {"atoms": "Si6–F7", "group": "F", "length_ang": 1.703, "bond_order": 0.5, "charge": -0.62, "hydrogen_bonds_accepted": 1, "angle_from_the_leaving_atom": 93}, {"atoms": "Si6–F8", "group": "F", "length_ang": 1.698, "bond_order": 0.51, "charge": -0.62, "hydrogen_bonds_accepted": 1, "angle_from_the_leaving_atom": 94}, {"atoms": "Si6–F9", "group": "F", "length_ang": 1.629, "bond_order": 0.62, "charge": -0.59, "hydrogen_bonds_accepted": 0, "angle_from_the_leaving_atom": 118}, {"atoms": "Si6–O15", "group": "OH₂", "length_ang": 1.713, "bond_order": 0.58, "charge": -0.74, "hydrogen_bonds_accepted": 0, "angle_from_the_leaving_atom": 120}]}, {"point": "saddle 2", "what": "Between the two ends of its descents, H31 moves from O15 to O11.", "unstable_mode_per_cm": "464i", "that_mode_mostly_changes": ["O15–H31", "O11–H31"], "free_energy_at_25_C_kJ_per_mol": {"ωB97M-V": -7.6, "PBE0-D3(BJ)": -13.3, "r²SCAN-D4": -21.9, "LC-ωPBE-D3(BJ)": -11.5, "ωB97M-V in C-PCM": 2.0}, "energy_without_thermal_terms_by_ωB97M-V_kJ_per_mol": -77.4, "note": "By ωB97M-V, with the thermal terms, it lies under a neighbouring minimum, and so is no barrier from that side.", "centre": "Si6", "centre's_charge": 2.02, "centre's_neighbours": [{"atoms": "Si6–O5", "group": "O(Si), which leaves", "length_ang": 1.639, "bond_order": 0.69, "charge": -1.03, "hydrogen_bonds_accepted": 0}, {"atoms": "Si6–F7", "group": "F", "length_ang": 1.715, "bond_order": 0.49, "charge": -0.62, "hydrogen_bonds_accepted": 1, "angle_from_the_leaving_atom": 93}, {"atoms": "Si6–F8", "group": "F", "length_ang": 1.707, "bond_order": 0.5, "charge": -0.62, "hydrogen_bonds_accepted": 1, "angle_from_the_leaving_atom": 93}, {"atoms": "Si6–F9", "group": "F", "length_ang": 1.633, "bond_order": 0.61, "charge": -0.59, "hydrogen_bonds_accepted": 0, "angle_from_the_leaving_atom": 117}, {"atoms": "Si6–O15", "group": "OH", "length_ang": 1.69, "bond_order": 0.63, "charge": -0.8, "hydrogen_bonds_accepted": 1, "angle_from_the_leaving_atom": 121}], "other_changing_bonds": [{"atoms": "O11–H31", "length_ang": 1.196, "bond_order": 0.43}, {"atoms": "O15–H31", "length_ang": 1.214, "bond_order": 0.4}]}, {"point": "intermediate 2", "what": "an adduct", "molecules": "Si₂H₄O₅F₃⁻ + H₃O⁺ + 5 H₂O", "free_energy_at_25_C_kJ_per_mol": {"ωB97M-V": -10.4, "PBE0-D3(BJ)": -15.7, "r²SCAN-D4": -22.2, "LC-ωPBE-D3(BJ)": -13.1, "ωB97M-V in C-PCM": 1.5}, "energy_without_thermal_terms_by_ωB97M-V_kJ_per_mol": -90.0, "centre": "Si6", "centre's_charge": 2.0, "centre's_neighbours": [{"atoms": "Si6–O5", "group": "O(Si), which leaves", "length_ang": 1.646, "bond_order": 0.68, "charge": -1.03, "hydrogen_bonds_accepted": 0}, {"atoms": "Si6–F7", "group": "F", "length_ang": 1.633, "bond_order": 0.6, "charge": -0.6, "hydrogen_bonds_accepted": 0, "angle_from_the_leaving_atom": 118}, {"atoms": "Si6–F8", "group": "F", "length_ang": 1.727, "bond_order": 0.48, "charge": -0.63, "hydrogen_bonds_accepted": 1, "angle_from_the_leaving_atom": 90}, {"atoms": "Si6–F9", "group": "F", "length_ang": 1.719, "bond_order": 0.48, "charge": -0.62, "hydrogen_bonds_accepted": 1, "angle_from_the_leaving_atom": 92}, {"atoms": "Si6–O10", "group": "OH", "length_ang": 1.673, "bond_order": 0.69, "charge": -0.88, "hydrogen_bonds_accepted": 1, "angle_from_the_leaving_atom": 123}]}, {"point": "saddle 3", "what": "Between the two ends of its descents, H22 moves from O14 to O5.", "unstable_mode_per_cm": "462i", "that_mode_mostly_changes": ["O14–H22", "O5–H22"], "free_energy_at_25_C_kJ_per_mol": {"ωB97M-V": 17.8, "PBE0-D3(BJ)": 16.6, "r²SCAN-D4": 7.0, "LC-ωPBE-D3(BJ)": 17.4, "ωB97M-V in C-PCM": 28.9}, "energy_without_thermal_terms_by_ωB97M-V_kJ_per_mol": -51.0, "centre": "Si6", "centre's_charge": 2.02, "centre's_neighbours": [{"atoms": "Si6–O5", "group": "OH(Si), which leaves", "length_ang": 1.852, "bond_order": 0.43, "charge": -0.91, "hydrogen_bonds_accepted": 0}, {"atoms": "Si6–F7", "group": "F", "length_ang": 1.646, "bond_order": 0.57, "charge": -0.58, "hydrogen_bonds_accepted": 1, "angle_from_the_leaving_atom": 85}, {"atoms": "Si6–F8", "group": "F", "length_ang": 1.628, "bond_order": 0.59, "charge": -0.59, "hydrogen_bonds_accepted": 0, "angle_from_the_leaving_atom": 88}, {"atoms": "Si6–F9", "group": "F", "length_ang": 1.671, "bond_order": 0.55, "charge": -0.63, "hydrogen_bonds_accepted": 0, "angle_from_the_leaving_atom": 174}, {"atoms": "Si6–O15", "group": "OH", "length_ang": 1.635, "bond_order": 0.77, "charge": -0.93, "hydrogen_bonds_accepted": 0, "angle_from_the_leaving_atom": 93}], "other_changing_bonds": [{"atoms": "O5–H22", "length_ang": 1.164, "bond_order": 0.46}, {"atoms": "O14–H22", "length_ang": 1.267, "bond_order": 0.37}]}, {"point": "intermediate 3", "what": "an adduct", "molecules": "Si₂H₅O₅F₃ + 6 H₂O", "free_energy_at_25_C_kJ_per_mol": {"ωB97M-V": 15.0, "PBE0-D3(BJ)": 13.8, "r²SCAN-D4": 7.4, "LC-ωPBE-D3(BJ)": 14.6, "ωB97M-V in C-PCM": 22.2}, "energy_without_thermal_terms_by_ωB97M-V_kJ_per_mol": -52.5, "centre": "Si6", "centre's_charge": 2.02, "centre's_neighbours": [{"atoms": "Si6–O5", "group": "OH(Si), which leaves", "length_ang": 1.916, "bond_order": 0.38, "charge": -0.87, "hydrogen_bonds_accepted": 0}, {"atoms": "Si6–F7", "group": "F", "length_ang": 1.636, "bond_order": 0.58, "charge": -0.58, "hydrogen_bonds_accepted": 1, "angle_from_the_leaving_atom": 85}, {"atoms": "Si6–F8", "group": "F", "length_ang": 1.63, "bond_order": 0.59, "charge": -0.58, "hydrogen_bonds_accepted": 0, "angle_from_the_leaving_atom": 85}, {"atoms": "Si6–F9", "group": "F", "length_ang": 1.661, "bond_order": 0.56, "charge": -0.63, "hydrogen_bonds_accepted": 0, "angle_from_the_leaving_atom": 174}, {"atoms": "Si6–O15", "group": "OH", "length_ang": 1.619, "bond_order": 0.81, "charge": -0.94, "hydrogen_bonds_accepted": 0, "angle_from_the_leaving_atom": 92}]}, {"point": "saddle 4", "what": "Between the two ends of its descents, Si6–O5 breaks.", "unstable_mode_per_cm": "29i", "that_mode_mostly_changes": ["O5–Si6"], "free_energy_at_25_C_kJ_per_mol": {"ωB97M-V": 16.4, "PBE0-D3(BJ)": 15.7, "r²SCAN-D4": 10.8, "LC-ωPBE-D3(BJ)": 18.6, "ωB97M-V in C-PCM": 19.0}, "energy_without_thermal_terms_by_ωB97M-V_kJ_per_mol": -42.3, "centre": "Si6", "centre's_charge": 2.09, "centre's_neighbours": [{"atoms": "Si6–O5", "group": "OH(Si), which leaves", "length_ang": 2.548, "bond_order": 0.12, "charge": -0.91, "hydrogen_bonds_accepted": 0}, {"atoms": "Si6–F7", "group": "F", "length_ang": 1.594, "bond_order": 0.64, "charge": -0.58, "hydrogen_bonds_accepted": 0, "angle_from_the_leaving_atom": 75}, {"atoms": "Si6–F8", "group": "F", "length_ang": 1.612, "bond_order": 0.61, "charge": -0.59, "hydrogen_bonds_accepted": 0, "angle_from_the_leaving_atom": 173}, {"atoms": "Si6–F9", "group": "F", "length_ang": 1.593, "bond_order": 0.64, "charge": -0.57, "hydrogen_bonds_accepted": 0, "angle_from_the_leaving_atom": 77}, {"atoms": "Si6–O15", "group": "OH", "length_ang": 1.588, "bond_order": 0.85, "charge": -0.93, "hydrogen_bonds_accepted": 0, "angle_from_the_leaving_atom": 83}], "other_imaginary_modes_counted_as_real_per_cm": ["9i"]}, {"point": "the products' complex", "molecules": "SiH₃O₂F₃ + SiH₄O₄ + 5 H₂O", "free_energy_at_25_C_kJ_per_mol": {"ωB97M-V": 2.2, "PBE0-D3(BJ)": -0.7, "r²SCAN-D4": -8.2, "LC-ωPBE-D3(BJ)": -2.4, "ωB97M-V in C-PCM": 12.5}, "energy_without_thermal_terms_by_ωB97M-V_kJ_per_mol": -60.8, "centre": "Si6", "centre's_charge": 2.02, "centre's_neighbours": [{"atoms": "Si6–O5", "group": "OH(Si), which leaves", "length_ang": 4.102, "bond_order": 0, "charge": -0.92, "hydrogen_bonds_accepted": 1}, {"atoms": "Si6–F7", "group": "F", "length_ang": 1.685, "bond_order": 0.52, "charge": -0.64, "hydrogen_bonds_accepted": 0}, {"atoms": "Si6–F8", "group": "F", "length_ang": 1.632, "bond_order": 0.61, "charge": -0.6, "hydrogen_bonds_accepted": 0}, {"atoms": "Si6–F9", "group": "F", "length_ang": 1.697, "bond_order": 0.5, "charge": -0.62, "hydrogen_bonds_accepted": 1}, {"atoms": "Si6–O12", "group": "OH₂", "length_ang": 1.719, "bond_order": 0.57, "charge": -0.74, "hydrogen_bonds_accepted": 0}, {"atoms": "Si6–O13", "group": "OH", "length_ang": 1.652, "bond_order": 0.72, "charge": -0.89, "hydrogen_bonds_accepted": 1}]}], "barrier": {"at_25_C_kJ_per_mol": {"ωB97M-V": 28.3, "PBE0-D3(BJ)": 32.3, "r²SCAN-D4": 33.0, "LC-ωPBE-D3(BJ)": 31.8, "ωB97M-V in C-PCM": 29.0}, "range_over_the_methods_kJ_per_mol": 4.7, "that_range_as_percent_of_ωB97M-V's_barrier": 17, "by_ωB97M-V_it_runs": "from intermediate 2 to saddle 3", "its_parts_by_ωB97M-V_kJ_per_mol": {"energy_in_a_vacuum": 73.1, "the_continuum": -34.0, "zero_point_energy": -9.4, "thermal_enthalpy": 0.9, "minus_T_times_entropy": -2.3}, "the_same_rise_by_the_structures'_B3LYP-D4_kJ_per_mol": 33.8}, "rates": [{"celsius": 25, "barrier_by_ωB97M-V_kJ_per_mol": 28.3, "log10_of_the_rate_per_second_in_pure_water": {"ωB97M-V": 7.8, "PBE0-D3(BJ)": 7.1, "r²SCAN-D4": 7.0, "LC-ωPBE-D3(BJ)": 7.2, "ωB97M-V in C-PCM": 7.7}}, {"celsius": 80, "barrier_by_ωB97M-V_kJ_per_mol": 30.0, "log10_of_the_rate_per_second_in_pure_water": {"ωB97M-V": 8.4, "PBE0-D3(BJ)": 8.2, "r²SCAN-D4": 8.3, "LC-ωPBE-D3(BJ)": 8.4, "ωB97M-V in C-PCM": 6.8}}, {"celsius": 160, "barrier_by_ωB97M-V_kJ_per_mol": 47.7, "log10_of_the_rate_per_second_in_pure_water": {"ωB97M-V": 7.2, "PBE0-D3(BJ)": 7.4, "r²SCAN-D4": 8.5, "LC-ωPBE-D3(BJ)": 7.3, "ωB97M-V in C-PCM": 5.9}}], "another_path": {"mechanism": "associative: the centre takes a new group, and the bond breaks afterwards", "points": ["the reactants' complex", "saddle 1", "intermediate 1", "saddle 2", "intermediate 2", {"point": "held point 1", "what": "No lower saddle was found for this part, in which Si6–O5 breaks and H22 moves from O14 to O5. In its place this is the structure relaxed with O5–Si6 held apart, from which DFT falls to the bonded side when it's let go.", "force_left_on_that_bond_eV_per_ang": 0.04, "free_energy_at_25_C_kJ_per_mol": {"ωB97M-V": 21.3, "PBE0-D3(BJ)": 17.0, "r²SCAN-D4": 14.0, "LC-ωPBE-D3(BJ)": 22.4, "ωB97M-V in C-PCM": 26.0}, "energy_without_thermal_terms_by_ωB97M-V_kJ_per_mol": -39.4, "centre": "Si6", "centre's_charge": 2.12, "centre's_neighbours": [{"atoms": "Si6–O5", "group": "OH(Si), which leaves", "length_ang": 3.369, "bond_order": 0, "charge": -0.94, "hydrogen_bonds_accepted": 0}, {"atoms": "Si6–F7", "group": "F", "length_ang": 1.59, "bond_order": 0.65, "charge": -0.57, "hydrogen_bonds_accepted": 0, "angle_from_the_leaving_atom": 67}, {"atoms": "Si6–F8", "group": "F", "length_ang": 1.589, "bond_order": 0.65, "charge": -0.57, "hydrogen_bonds_accepted": 0, "angle_from_the_leaving_atom": 71}, {"atoms": "Si6–F9", "group": "F", "length_ang": 1.593, "bond_order": 0.65, "charge": -0.58, "hydrogen_bonds_accepted": 0, "angle_from_the_leaving_atom": 168}, {"atoms": "Si6–O15", "group": "OH", "length_ang": 1.578, "bond_order": 0.87, "charge": -0.94, "hydrogen_bonds_accepted": 0, "angle_from_the_leaving_atom": 81}]}, "the products' complex"], "barrier_at_25_C_kJ_per_mol": {"ωB97M-V": 31.7, "PBE0-D3(BJ)": 32.7, "r²SCAN-D4": 36.2, "LC-ωPBE-D3(BJ)": 35.5, "ωB97M-V in C-PCM": 26.1}}, "net_reaction": {"about": "That bond's reaction with the neutral reagent, between separate molecules in the continuum with no explicit water, each at 1 mol/L but for water, which is pure. Against eight measured equilibria, ωB97M-V's net reactions are 28 kJ/mol (109%) too favourable for the four in which HF replaces a borate's OH, and 6 (47%) off on average for the rest.", "smiles": "O + O[Si](O)(O)O[Si](F)(F)F >> O[Si](F)(F)F + O[Si](O)(O)O", "free_energy_at_25_C_kJ_per_mol": {"ωB97M-V": -0.7, "PBE0-D3(BJ)": -0.2, "r²SCAN-D4": -0.9, "LC-ωPBE-D3(BJ)": 1.0, "CCSD(T)": 1.4, "ωB97M-V in C-PCM": 0.6}, "energy_without_thermal_terms_by_ωB97M-V_kJ_per_mol": 16.5}, "other_saddles_or_held_points": {"about": "These are the structures' own B3LYP-D4 energies, with no thermal terms, above the reactants' complex. None is on the paths above.", "list": [{"between": ["intermediate 2", "an adduct"], "is_a_saddle": true, "energy_kJ_per_mol": 8.9, "changing_bonds_ang": ["Si–O 2.85"]}, {"between": ["an adduct", "an adduct"], "is_a_saddle": true, "energy_kJ_per_mol": 14.2, "changing_bonds_ang": ["O–H 1.18", "O–H 1.24"]}, {"between": ["the products' complex", "an adduct"], "is_a_saddle": true, "energy_kJ_per_mol": 18.8, "changing_bonds_ang": ["O–Si 2.95"]}]}, "starts_in_the_search": 9362, "doubts": ["Some of these results are doubtful; see the notes after them."], "series": ["Si–OSi(OH)₃, with OH or F on the centre, in which what changes is the number of F groups on the centre", "SiF–OSi(OH)₃, with F or OSi(OH)₃ on the centre, in which what changes is the number of OSi(OH)₃ groups on the centre", "SiF₃ bound to another Si through O, in which what changes is the group that leaves", "SiF₃ bound to a glass's dopant through O, in which what changes is the group that leaves", "MF₃–OM(OH)₃, in which what changes is the element M", "MF₃–OSi(OH)₃, in which what changes is the element M", "SiF₃–OSi(OH)₃ with each etchant"], "structures_ang": {"the separate cluster": ["O -0.281 1.280 1.276", "Si -0.908 -0.029 0.536", "O -2.305 0.234 -0.246", "O -1.263 -1.268 1.523", "O 0.275 -0.456 -0.522", "Si 1.671 -0.263 -1.237", "F 1.926 1.240 -1.670", "F 1.758 -1.148 -2.545", "F 2.882 -0.685 -0.307", "H -0.795 1.749 1.951", "H -2.367 0.950 -0.896", "H -0.592 -1.604 2.136"], "the reactants' complex": ["O 2.097 1.905 0.080", "Si 1.472 0.564 -0.577", "O 0.284 0.943 -1.630", "O 2.721 -0.227 -1.245", "O 0.775 -0.391 0.569", "Si 0.446 -1.407 1.720", "F -1.090 -1.780 1.821", "F 0.956 -0.960 3.153", "F 1.184 -2.796 1.458", "O -1.018 1.109 2.480", "O -2.699 1.037 0.348", "O -0.535 -3.173 -1.361", "O 2.217 -2.850 -1.721", "O -1.267 3.182 -0.791", "O -1.745 -0.784 -1.569", "O 0.304 3.260 1.546", "H 1.495 2.476 0.628", "H -0.484 0.306 -1.694", "H 2.590 -1.182 -1.474", "H -1.516 1.104 3.311", "H -1.698 1.035 1.760", "H -2.420 0.312 -0.251", "H -2.318 1.844 -0.069", "H -0.678 -3.727 -0.579", "H 0.442 -3.094 -1.455", "H 2.490 -3.165 -2.598", "H 2.718 -3.395 -1.093", "H -0.768 3.411 0.022", "H -0.696 2.512 -1.222", "H -1.338 -1.684 -1.456", "H -2.311 -0.846 -2.354", "H -0.175 2.540 2.037", "H 0.565 3.922 2.204"], "saddle 1": ["O 2.127 1.949 -0.030", "Si 1.452 0.614 -0.660", "O 0.280 1.036 -1.720", "O 2.668 -0.224 -1.336", "O 0.724 -0.286 0.498", "Si 0.408 -1.095 1.829", "F -1.000 -1.847 1.925", "F 1.003 -0.603 3.229", "F 1.343 -2.415 1.661", "O -0.923 0.697 2.260", "O -2.654 0.989 0.305", "O -0.627 -3.109 -1.274", "O 2.138 -2.874 -1.603", "O -1.276 3.209 -0.697", "O -1.753 -0.707 -1.712", "O 0.325 3.091 1.634", "H 1.555 2.474 0.586", "H -0.481 0.400 -1.815", "H 2.525 -1.191 -1.490", "H -1.393 0.639 3.107", "H -1.636 0.785 1.549", "H -2.412 0.318 -0.373", "H -2.298 1.833 -0.062", "H -0.798 -3.500 -0.404", "H 0.353 -3.050 -1.346", "H 2.414 -3.273 -2.444", "H 2.620 -3.370 -0.921", "H -0.769 3.376 0.126", "H -0.708 2.577 -1.187", "H -1.369 -1.608 -1.535", "H -2.308 -0.802 -2.501", "H -0.098 2.295 2.035", "H 0.568 3.674 2.368"], "intermediate 1": ["O -2.155 1.776 -1.754", "Si -0.663 1.156 -1.584", "O 0.208 1.626 -2.882", "O -0.023 1.722 -0.176", "O -0.705 -0.469 -1.526", "Si -0.488 -1.838 -0.663", "F 1.129 -2.020 -1.168", "F -2.051 -1.813 0.000", "F -0.841 -3.255 -1.385", "O 2.447 0.024 -2.464", "O -1.213 -0.944 2.904", "O -1.664 1.552 2.013", "O 2.463 -1.164 1.553", "O -3.579 0.564 0.227", "O 0.108 -1.754 0.941", "O 2.614 1.076 0.051", "H -2.811 1.413 -1.103", "H 1.068 1.154 -2.963", "H 0.938 1.544 -0.006", "H 3.175 -0.207 -3.062", "H 2.063 -0.825 -2.161", "H -1.421 0.000 2.668", "H -2.071 -1.384 3.009", "H -1.005 1.708 1.293", "H -1.655 2.342 2.574", "H 3.127 -1.807 1.257", "H 2.636 -0.336 1.033", "H -3.201 -0.333 0.153", "H -3.075 0.965 0.969", "H 1.118 -1.564 1.161", "H -0.497 -1.462 1.752", "H 2.763 0.775 -0.879", "H 3.261 1.778 0.218"], "saddle 2": ["O -2.165 1.765 -1.766", "Si -0.671 1.148 -1.588", "O 0.203 1.624 -2.882", "O -0.040 1.724 -0.178", "O -0.704 -0.475 -1.527", "Si -0.486 -1.839 -0.645", "F 1.136 -2.014 -1.173", "F -2.076 -1.809 -0.025", "F -0.829 -3.264 -1.365", "O 2.442 0.026 -2.446", "O -1.177 -0.901 2.822", "O -1.642 1.529 2.013", "O 2.522 -1.197 1.566", "O -3.587 0.545 0.217", "O 0.071 -1.755 0.948", "O 2.591 1.086 0.067", "H -2.821 1.402 -1.115", "H 1.065 1.156 -2.959", "H 0.921 1.546 -0.002", "H 3.175 -0.215 -3.033", "H 2.052 -0.818 -2.135", "H -1.386 0.063 2.585", "H -2.029 -1.358 2.925", "H -0.999 1.696 1.278", "H -1.574 2.279 2.624", "H 3.193 -1.815 1.238", "H 2.664 -0.359 1.058", "H -3.186 -0.343 0.144", "H -3.103 0.955 0.964", "H 1.059 -1.612 1.137", "H -0.591 -1.358 1.886", "H 2.746 0.783 -0.861", "H 3.226 1.801 0.228"], "intermediate 2": ["O -1.950 -0.415 -0.735", "Si -1.900 0.770 0.408", "O -3.182 0.700 1.426", "O -2.064 2.204 -0.334", "O -0.492 0.671 1.202", "Si 0.372 0.097 2.480", "F -0.055 0.607 3.971", "F 1.462 1.429 2.351", "F -0.671 -1.257 2.664", "O 1.648 -0.971 2.302", "O 1.521 -2.444 -0.010", "O -0.263 0.085 -2.821", "O 2.195 1.730 -0.334", "O 0.103 2.674 -1.901", "O 1.940 -0.499 -1.578", "O -1.204 -2.741 0.426", "H -1.735 -1.330 -0.416", "H -3.262 -0.060 2.021", "H -1.318 2.495 -0.917", "H 1.629 -2.019 0.875", "H -1.777 -3.523 0.470", "H 1.753 -1.304 -0.940", "H 2.512 -0.537 2.235", "H -0.973 -0.167 -2.178", "H -0.497 -0.312 -3.674", "H 1.917 1.696 0.604", "H 2.079 0.354 -1.015", "H 0.158 3.428 -2.508", "H 0.011 1.872 -2.464", "H 1.099 -0.335 -2.122", "H 1.480 2.215 -0.808", "H -1.106 -2.418 1.347", "H 0.570 -2.694 -0.024"], "saddle 3": ["O 2.021 0.364 -1.997", "Si 0.505 0.021 -1.519", "O -0.494 0.621 -2.632", "O 0.369 -1.605 -1.324", "O 0.234 0.640 0.012", "Si 0.311 2.347 0.726", "F -1.018 1.904 1.589", "F 0.090 2.917 -0.783", "F 0.208 3.888 1.363", "O 2.228 -2.372 0.703", "O -2.997 1.232 -2.047", "O -1.820 -2.152 0.259", "O -3.080 0.266 0.514", "O 0.129 -1.037 1.769", "O 1.815 2.107 1.323", "O 3.405 0.075 0.344", "H 2.700 0.273 -1.285", "H -3.118 2.194 -2.020", "H -0.451 -1.928 -0.877", "H 1.713 -2.400 -0.131", "H 3.180 -0.857 0.574", "H 0.188 -0.155 0.861", "H -3.107 0.931 -1.112", "H -2.390 -2.934 0.311", "H -2.412 -1.363 0.317", "H 2.578 -3.264 0.847", "H -2.431 0.806 1.004", "H -0.625 -1.603 1.465", "H 0.933 -1.598 1.621", "H 2.329 1.319 1.029", "H -3.909 0.337 1.013", "H 4.358 0.173 0.492", "H -1.443 0.856 -2.411"], "intermediate 3": ["O 2.422 0.908 -1.740", "Si 0.956 0.381 -1.314", "O -0.216 1.184 -2.134", "O 0.803 -1.197 -1.619", "O 0.732 0.616 0.334", "Si 0.696 2.230 1.366", "F 2.076 1.664 2.039", "F 0.840 2.980 -0.074", "F 0.832 3.665 2.191", "O -1.460 -2.620 1.170", "O -2.741 0.131 -1.587", "O -1.623 -2.343 -1.527", "O -2.457 0.003 1.190", "O 0.826 -1.392 1.810", "O -0.745 1.849 1.999", "O 4.227 0.992 0.236", "H 3.137 0.959 -1.047", "H -0.214 2.153 -2.090", "H -0.082 -1.651 -1.602", "H -1.559 -2.713 0.192", "H 4.874 1.712 0.168", "H 0.781 -0.250 0.941", "H -1.951 0.625 -1.899", "H -1.865 -2.970 -2.224", "H -2.190 -1.542 -1.654", "H -1.821 -3.426 1.568", "H -2.163 -0.927 1.295", "H 0.031 -1.954 1.605", "H 1.602 -1.941 1.615", "H -1.303 1.096 1.651", "H -2.633 0.096 0.228", "H 3.682 1.217 1.011", "H -3.494 0.465 -2.099"], "saddle 4": ["O -0.075 -1.425 -1.202", "Si -0.274 0.207 -1.258", "O 1.077 0.874 -1.877", "O -1.487 0.632 -2.261", "O -0.568 0.763 0.258", "Si -0.745 3.155 1.118", "F -1.790 2.327 1.992", "F -1.046 4.644 1.656", "F -1.221 3.274 -0.398", "O 2.838 -0.965 1.394", "O -3.847 -0.664 -1.699", "O -2.336 -2.700 -0.542", "O 2.315 -2.621 -0.656", "O 0.297 -0.616 2.342", "O 0.803 2.964 1.419", "O 2.624 1.465 0.273", "H -0.867 -1.965 -0.925", "H -4.388 -0.926 -2.461", "H -2.368 0.216 -2.108", "H 3.593 -1.253 1.929", "H 2.808 0.596 0.721", "H -0.270 0.208 1.035", "H -4.450 -0.168 -1.121", "H -2.985 -2.045 -0.885", "H -2.489 -2.732 0.415", "H 2.748 -1.621 0.649", "H 2.889 -2.503 -1.427", "H 1.233 -0.816 2.096", "H -0.133 -1.480 2.433", "H 1.440 2.324 0.983", "H 1.449 -2.218 -0.914", "H 3.470 1.936 0.225", "H 1.755 1.131 -1.206"], "the products' complex": ["O -2.039 -1.812 2.510", "Si -2.313 -0.284 1.984", "O -3.331 0.308 3.119", "O -3.033 -0.222 0.522", "O -0.883 0.517 1.944", "Si -0.018 -1.959 -1.210", "F 0.765 -1.328 -2.562", "F -0.002 -3.447 -1.880", "F -0.667 -2.619 0.212", "O 2.537 2.365 -0.102", "O -0.254 2.100 -0.058", "O 1.346 -1.483 -0.280", "O -1.344 -0.991 -1.395", "O -1.064 1.369 -2.690", "O 3.261 -0.071 -1.090", "O 1.335 -1.007 2.177", "H -1.519 -2.347 1.881", "H -3.581 1.243 3.080", "H -2.462 -0.519 -0.238", "H -0.670 1.112 1.159", "H 2.833 3.139 -0.610", "H 0.723 2.202 -0.093", "H 3.053 0.848 -0.783", "H -1.866 1.799 -3.027", "H 1.330 -1.375 0.763", "H -1.247 -0.226 -2.010", "H 1.151 -1.770 2.749", "H 0.530 -0.429 2.230", "H 2.899 2.499 0.789", "H 3.328 -0.016 -2.056", "H 2.125 -0.911 -0.680", "H -0.402 1.475 -3.392", "H -0.525 1.842 -0.964"], "held point 1": ["O 0.774 1.828 -1.651", "Si -0.387 0.788 -1.170", "O -1.778 1.195 -1.952", "O 0.037 -0.718 -1.660", "O -0.650 0.831 0.434", "Si 0.931 3.127 2.325", "F -0.300 2.458 3.077", "F 0.365 3.822 1.013", "F 1.377 4.320 3.283", "O -1.294 -2.976 1.571", "O -3.771 -0.787 -1.749", "O -1.833 -2.574 -1.105", "O 2.381 -1.367 -0.271", "O 0.599 -1.002 1.902", "O 2.134 2.131 2.094", "O 3.007 1.247 -0.153", "H 1.642 1.752 -1.189", "H -2.156 2.076 -1.804", "H -0.600 -1.460 -1.475", "H -1.564 -2.856 0.629", "H 2.964 0.255 -0.198", "H -0.175 0.170 1.017", "H -3.161 -0.031 -1.899", "H -1.856 -3.361 -1.671", "H -2.628 -2.032 -1.356", "H -2.093 -2.791 2.087", "H 2.944 -2.092 -0.580", "H -0.051 -1.743 1.839", "H 1.322 -1.253 1.290", "H 2.481 1.781 1.206", "H 1.627 -1.309 -0.902", "H 3.915 1.504 -0.380", "H -4.204 -0.936 -2.604"]}, "notes_on_the_results": {"doubts": ["For saddle 4: the surface is so flat that the vibrations don't confirm it as a saddle."]}, "run_times": ["search by a learned potential (OrbMol-v2) plus a model of solvation (33 atoms): 913 s on 32 vCPUs (AMD EPYC).", "convergence of saddles, with the descents to their ends, by B3LYP-D4 in C-PCM water, in PySCF, 8 runs (33 atoms): 619 to 1,079 s each on 16 vCPUs (AMD EPYC, Intel Xeon).", "relaxation of the lowest candidates by B3LYP-D4 in C-PCM water, in PySCF, 7 runs (33 atoms): 71 to 712 s each on 16 vCPUs (AMD EPYC, Intel Xeon).", "vibrations by B3LYP-D4 in C-PCM water, in PySCF, 11 runs (33 atoms): 1,158 to 2,996 s each on 32 vCPUs (AMD EPYC, Intel Xeon).", "def2-TZVPD single points in PySCF, in four functionals in SMD water, and in ωB97M-V also in C-PCM and a vacuum, 13 runs (33 atoms): 721 to 1,632 s each on 8 vCPUs (AMD EPYC, Intel Xeon).", "search by a learned potential (OrbMol-v2) plus a model of solvation, 2 runs (12 to 21 atoms): 83 to 900 s each on 16 vCPUs (AMD EPYC, Intel Xeon).", "relaxation of the lowest candidates by B3LYP-D4 in C-PCM water, in PySCF, 5 runs (3 to 21 atoms): 16 to 435 s each on 4 vCPUs (AMD EPYC).", "vibrations by B3LYP-D4 in C-PCM water, in PySCF, 2 runs (12 to 21 atoms): 113 to 243 s each on 16 vCPUs (AMD EPYC).", "search by a learned potential (OrbMol-v2) plus a model of solvation, 3 runs (3 to 9 atoms): 10 to 208 s each on 4 vCPUs (AMD EPYC).", "vibrations by B3LYP-D4 in C-PCM water, in PySCF, 3 runs (3 to 9 atoms): 7 to 62 s each on 4 vCPUs (AMD EPYC).", "def2-TZVPD single points in PySCF, in four functionals in SMD water, and in ωB97M-V also in C-PCM and a vacuum, 5 runs (3 to 21 atoms): 18 to 243 s each on 4 vCPUs (AMD EPYC, Intel Xeon)."]}